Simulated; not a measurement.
{"formula": "Ca3InN", "space_group": "Pm-3m", "property": "plasma frequency and Fermi velocity", "method": {"name": "r²SCAN", "program": "The DFT code and BoltzTraP2 26.3.1", "known_error": "In our tests on 28 metals, its plasma frequencies missed the measured ones by 13% in the median and were mostly too high, most of all in the magnets Fe and FeSn, at 1.7 and 2.6 times the measured."}, "notes": ["BoltzTraP2 interpolated the bands from 168 irreducible k-points. The sums over the Fermi surface are at 300 K, without spin–orbit coupling. The plasma frequency is Drude's, unscreened. All electrons are taken to have one mean free path λ, which isn't calculated. Correlations that make electrons heavier are left out."], "structure": {"cell": {"a": 4.926}, "sites": [["Ca", "3c", 0, 0.5, 0.5], ["In", "1a", 0, 0, 0], ["N", "1b", 0.5, 0.5, 0.5]], "relaxed_in": "r²SCAN", "starting_structure": "a calculated one from the Alexandria database"}, "values": {"plasma_frequency_eV": 3.86, "rms_fermi_velocity_1e5_m_per_s": 4.89, "resistivity_times_mean_free_path_1e-16_ohm_m2": 16.7}, "ground_state": {"method": "r²SCAN", "program": "dft", "energy_above_hull_meV_per_atom": 52, "magnetic_order": "none"}, "notes_on_the_results": {"notes": ["On their own k-mesh, these sums have 0.57 states per eV and atom at the Fermi level."]}, "run_times": {"this_property": ["r²SCAN single point with band energies, 5 runs (5 atoms, 500 k-points): from 7 s (bands at 168 k-points) to 11 s (bands at 320 k-points) on 4 vCPUs (AMD EPYC), summing to 45 s.", "BoltzTraP2, band interpolation and Boltzmann transport, 3 runs (5 atoms, 3 bands): from 5 s (168 irreducible k-points) to 8 s (40 irreducible k-points) on 4 vCPUs (AMD EPYC), summing to 19 s.", "Together these used 4.3 vCPU-minutes."]}}